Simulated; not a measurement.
{"formula": "Sc3Se2S2", "space_group": "C2/m", "property": "shifts of the vibrations at Γ with pressure", "method": {"name": "harmonic modes at Γ, from force constants by perturbation theory in r²SCAN, in cells with 2% less and more volume, with the shape and atoms relaxed", "program": "The DFT code, with our own scripts for the modes and their slopes", "known_error": "In our only test on a metal, Sb, the slope was nearly twice the measured one, while in 14 insulators without moments, half of 62 measured slopes, all under 10 cm⁻¹ per GPa, were met within 0.4."}, "notes": ["A Grüneisen parameter is −d ln ν/d ln V, and a slope is that times the frequency over the bulk modulus, both at zero pressure and 0 K.", "In our tests, two codes' Grüneisen parameters differed by up to 0.15 for lines above 170 cm⁻¹, and mostly by up to 0.4 for those from 90 to 150, and none under 90 was compared. For a line near 90 cm⁻¹ that pressure softens fast, they were −5.9 and −4.4.", "In our tests on 20 non-magnetic metals in r²SCAN, 1.5 times the k-points along each axis changed the highest line's Grüneisen parameter by 3% or less in 18, and by 10 and 14% in the other two.", "The cell's angles change too, so the axes' changes needn't add up to the volume's.", "The k-points can move a metal's low modes far: in our tests a denser mesh raised one by half in one metal, and made a large imaginary one real in another."], "caution": "Some of these results are doubtful; see the notes after them.", "structure": {"cell": {"a": 12.345, "b": 3.723, "c": 6.575, "beta": 99.48}, "sites": [["Sc", "2a", 0, 0, 0], ["Sc", "4i", 0.2448, 0, 0.7498], ["Se", "4i", 0.1234, 0, 0.3737], ["S", "4i", 0.3726, 0, 0.1114]], "relaxed_in": "r²SCAN", "starting_structure": "a calculated one from the Alexandria database"}, "values": {"highest_mode_slope_cm-1_per_GPa": 7.3, "highest_mode_gruneisen_parameter": 1.55, "least_gruneisen_parameter_of_modes_from_50_cm-1": 0.7, "modes": [{"frequency_cm-1": 104, "symmetry": "Bg", "allowed_in": "Raman", "gruneisen_parameter": 0.7, "slope_cm-1_per_GPa": 1.0, "kinetic_energy_and_motion": "Se 81%, Sc 18%"}, {"frequency_cm-1": 116, "symmetry": "Ag", "allowed_in": "Raman", "gruneisen_parameter": 1.5, "slope_cm-1_per_GPa": 2.6, "kinetic_energy_and_motion": "Se 71%, Sc 27%"}, {"frequency_cm-1": 142, "symmetry": "Au", "allowed_in": "infrared", "gruneisen_parameter": 1.2, "slope_cm-1_per_GPa": 2.6, "kinetic_energy_and_motion": "Sc 46%, Se 37%, S 16%"}, {"frequency_cm-1": 167, "symmetry": "Bu", "allowed_in": "infrared", "gruneisen_parameter": 1.2, "slope_cm-1_per_GPa": 3.1, "kinetic_energy_and_motion": "Sc 47%, Se 37%, S 15%"}, {"frequency_cm-1": 169, "symmetry": "Ag", "allowed_in": "Raman", "gruneisen_parameter": 0.7, "slope_cm-1_per_GPa": 1.8, "kinetic_energy_and_motion": "Sc 56%, S 25%, Se 19%"}, {"frequency_cm-1": 188, "symmetry": "Bu", "allowed_in": "infrared", "gruneisen_parameter": 1.36, "slope_cm-1_per_GPa": 3.8, "kinetic_energy_and_motion": "Sc 79%, Se 17%; stretches Sc–Se"}, {"frequency_cm-1": 193, "symmetry": "Bg", "allowed_in": "Raman", "gruneisen_parameter": 1.16, "slope_cm-1_per_GPa": 3.4, "kinetic_energy_and_motion": "Sc 70%, Se 18%; stretches Sc–Se"}, {"frequency_cm-1": 194, "symmetry": "Ag", "allowed_in": "Raman", "gruneisen_parameter": 1.33, "slope_cm-1_per_GPa": 3.9, "kinetic_energy_and_motion": "Se 83%; stretches Sc–Se"}, {"frequency_cm-1": 198, "symmetry": "Au", "allowed_in": "infrared", "gruneisen_parameter": 1.45, "slope_cm-1_per_GPa": 4.3, "kinetic_energy_and_motion": "Sc 80%, Se 18%; stretches Sc–Se"}, {"frequency_cm-1": 222, "symmetry": "Bu", "allowed_in": "infrared", "gruneisen_parameter": 1.46, "slope_cm-1_per_GPa": 4.9, "kinetic_energy_and_motion": "S 53%, Se 24%, Sc 24%"}, {"frequency_cm-1": 241, "symmetry": "Bu", "allowed_in": "infrared", "gruneisen_parameter": 1.66, "slope_cm-1_per_GPa": 6.0, "kinetic_energy_and_motion": "Sc 64%, Se 27%; stretches Sc–Se"}, {"frequency_cm-1": 244, "symmetry": "Ag", "allowed_in": "Raman", "gruneisen_parameter": 1.14, "slope_cm-1_per_GPa": 4.2, "kinetic_energy_and_motion": "S 55%, Sc 30%, Se 15%"}, {"frequency_cm-1": 266, "symmetry": "Ag", "allowed_in": "Raman", "gruneisen_parameter": 1.24, "slope_cm-1_per_GPa": 5.0, "kinetic_energy_and_motion": "Sc 70%, S 20%; stretches Sc–Se and Sc–S"}, {"frequency_cm-1": 279, "symmetry": "Bg", "allowed_in": "Raman", "gruneisen_parameter": 1.71, "slope_cm-1_per_GPa": 7.2, "kinetic_energy_and_motion": "S 87%; stretches Sc–S"}, {"frequency_cm-1": 289, "symmetry": "Bu", "allowed_in": "infrared", "gruneisen_parameter": 1.29, "slope_cm-1_per_GPa": 5.6, "kinetic_energy_and_motion": "Sc 66%, S 29%; stretches Sc–S"}, {"frequency_cm-1": 297, "symmetry": "Au", "allowed_in": "infrared", "gruneisen_parameter": 1.89, "slope_cm-1_per_GPa": 8.4, "kinetic_energy_and_motion": "S 64%, Sc 36%; stretches Sc–S"}, {"frequency_cm-1": 316, "symmetry": "Ag", "allowed_in": "Raman", "gruneisen_parameter": 1.38, "slope_cm-1_per_GPa": 6.6, "kinetic_energy_and_motion": "S 85%; stretches Sc–S"}, {"frequency_cm-1": 316, "symmetry": "Bu", "allowed_in": "infrared", "gruneisen_parameter": 1.55, "slope_cm-1_per_GPa": 7.3, "kinetic_energy_and_motion": "S 54%, Sc 44%; stretches Sc–S"}], "bulk_modulus_GPa": 67, "percent_change_of_axes_for_1_percent_of_volume": {"a": 0.35, "b": 0.3, "c": 0.38}}, "ground_state": {"method": "r²SCAN", "program": "dft", "energy_above_hull_meV_per_atom": 3, "magnetic_order": "none"}, "notes_on_the_results": {"notes": ["If it's really a metal, free electrons largely hide the infrared lines.", "A separate calculation of its harmonic spectrum, by frozen waves, found no imaginary mode at its own wavevectors."]}, "run_times": {"this_property": ["r²SCAN relaxation in a fixed cell, 7 runs (7 atoms, 640 k-points): from 10 s (1 step) to 24 s (5 steps) on 16 vCPUs (AMD EPYC), summing to 2.0 min.", "r²SCAN DFPT Γ-point phonons with their ground state, 3 runs (7 atoms, 640 k-points): 7.7 to 13 min each on 16 vCPUs (AMD EPYC), summing to 32 min.", "Together these used 8.9 vCPU-hours."]}}